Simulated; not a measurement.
{"formula": "Zr2RuPtSb2", "space_group": "I-42d", "property": "band gap under pressure", "method": {"name": "r²SCAN, from cells of slightly less and more volume with the shape and atoms relaxed, at 0 K", "program": "dft", "known_error": "In our tests of r²SCAN on nine mostly stiff crystals without moments, the gap's dE/d ln V was on average 1.0 eV from the measured one and its dE/dP 7 meV per GPa, though a soft crystal's error per GPa can be many times that."}, "notes": ["The slopes leave out spin–orbit coupling, which can change them.", "The remaining notes are on the crystal's structure and ground state.", "The gap in r²SCAN is typically 20 to 30% too narrow, by our tests."], "values": {"gap_slope_with_pressure_meV_per_GPa": 9.6, "gap_slope_with_log_volume_eV": -1.43, "least_direct_gap_slope_with_log_volume_eV": -1.09, "hydrostatic_bulk_modulus_GPa": 149}, "structure": {"cell": {"a": 6.347, "c": 12.655}, "sites": [["Zr", "8d", 0.2464, 0.25, 0.125], ["Ru", "4a", 0, 0, 0], ["Pt", "4b", 0, 0, 0.5], ["Sb", "8d", 0.7597, 0.25, 0.125]], "relaxed_in": "r²SCAN", "starting_structure": "a calculated one from the Open Quantum Materials Database"}, "ground_state": {"method": "r²SCAN", "program": "dft", "energy_above_hull_meV_per_atom": 0, "band_gap_eV": 1.43, "band_gap_with_spin_orbit_eV": 1.33, "magnetic_order": "none"}, "notes_on_the_results": {"notes": ["With 2% less and more volume (steps of 0.02 in ln V), and the shape and atoms relaxed, the pressure changes by +3.12 and −2.85 GPa, which is a bulk modulus of 149 GPa. Each 1% of volume changes a by 0.33% and c by 0.33%.", "The r²SCAN gap changes by +29 meV when squeezed and by −29 meV when stretched, so dE/d ln V is −1.43 eV and dE/dP is 9.6 meV per GPa.", "The least direct gap changes by +20 meV when squeezed and by −24 meV when stretched, so its dE/d ln V is −1.09 eV and its dE/dP is 7.3 meV per GPa."]}, "run_times": {"this_property": ["r²SCAN relaxation in a fixed cell, 5 runs (12 atoms, 147 k-points): from 9 s (1 step) to 19 s (4 steps) on 16 vCPUs (AMD EPYC), summing to 67 s.", "r²SCAN single point with band energies, 3 runs (12 atoms, bands at 33 k-points): from 24 s to 25 s (both of those: 36 k-points) on 4 vCPUs (AMD EPYC), summing to 73 s.", "Together these used 23 vCPU-minutes."]}}